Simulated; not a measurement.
{"formula": "V4O7", "space_group": "P-1", "property": "the band gap in LAK, TASK, mTASK or HLE17, semilocal stand-ins for a hybrid", "method": {"name": "a meta-GGA made for gaps, starting from the crystal as relaxed in r²SCAN+U (U = 1 eV on V)", "program": "VASP 6.6.1", "settings": {"functional": "mTASK"}, "run_in": "mTASK", "in_general": "Each meta-GGA is self-consistent on the ground state's structure and magnetic order, without spin–orbit coupling. In our tests against measured gaps, mean errors for s–p semiconductors and wide-gap insulators were: TASK +0.1 and −0.5 eV, mTASK +0.4 and +0.5, LAK −0.2 and −2.4, HLE17 −0.3 and −1.7, and r²SCAN −0.6 and −2.5. All were low for oxides with empty d shells, and TASK averaged −0.7 in oxides and fluorides. VASP gives the levels, and our own scripts find the band edges. Any check in GPAW calls Libxc through a wrapper of our own for LAK and HLE17, and makes some of its PAW files afresh."}, "structure": {"cell": {"a": 5.553, "b": 6.854, "c": 6.966, "alpha": 63.31, "beta": 71.54, "gamma": 76.48}, "sites": [["V", "2i", 0.193, 0.0972, 0.2565], ["V", "2i", 0.1868, 0.102, 0.7542], ["V", "2i", 0.2754, 0.6319, 0.5925], ["V", "2i", 0.2776, 0.6259, 0.0893], ["O", "2i", 0.03, 0.1689, 0.0155], ["O", "2i", 0.0852, 0.4001, 0.2513], ["O", "2i", 0.1656, 0.7726, 0.302], ["O", "2i", 0.2008, 0.944, 0.5727], ["O", "2i", 0.3576, 0.3294, 0.5929], ["O", "2i", 0.4041, 0.525, 0.8496], ["O", "2i", 0.4528, 0.8902, 0.8708]], "relaxed_in": "r²SCAN+U (U = 1 eV on V)", "starting_structure": "a measured one from the Crystallography Open Database"}, "values": {"band_gap_in_mTASK_in_eV": 0.08, "excess_of_the_least_direct_gap_over_the_band_gap_in_mTASK_in_eV": 0.11}, "notes_on_the_results": {"notes": ["Band gap in mTASK, by VASP, on the structure and in the magnetic order that r²SCAN+U gave: 0.08 eV, indirect, from the zone-boundary point k = (0, 0, 0.5) to a point near k = (0.49, 0.11, 0). Both edges belong to the majority spin. The least direct gap within one spin is 0.20 eV, at the zone-boundary point k = (0, 0, 0.5). It has no U, but was started by a run in r²SCAN with one, in the ground state's filling of the d orbitals, and kept that filling. Here k is in the reciprocal axes of the conventional cell.", "Band gap in r²SCAN+U itself, by our DFT code in the ground state: 0.28 eV, indirect, from the zone-boundary point k = (0, 0, 0.5) to the zone-boundary point k = (0.5, 0, 0).", "Moments within atomic spheres in mTASK: V 1.00 to 1.51 μB (r²SCAN+U has 0.89 to 1.43), O 0.14 μB (r²SCAN+U has 0.05)."]}, "run_times": {"this_calculation": ["VASP, mTASK ground state and band-edge search, including its r²SCAN+U start (22 atoms, 96 k-points, spin-polarised): 2.8 h on 16 vCPUs (Intel Xeon)."]}}